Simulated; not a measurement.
{"material": "amorphous Al₅₉Ge₄₁ oxide", "nominal_atomic_percent": {"Al": 21.81, "Ge": 15.16, "O": 63.03}, "how_its_cells_were_made": "The learned potential PET-MAD-S 1.6 cooled 6 melts of about 100 atoms (starting temperature 3200 to 3600 K) at 71 to 79 K/ps, with its pressure corrected to DFT's, to 45% of their starting temperature, and then to 300 K in a few ps. VASP, in r²SCAN+rVV10 without spin, then relaxed each glass's atoms and volume at 0 K. Springs kept the hot anions from pairing. So fast a quench leaves more disorder than a real glass has, and the composition may really crystallise or unmix.", "cell": "Number 2 of 6. One cell's values scatter about the glass's.", "atoms_in_the_cell": {"Al": 22, "Ge": 15, "O": 63}, "structure": {"method": "A learned potential's quench, last relaxed in r²SCAN+rVV10 by our DFT code.", "cubic_cell_side_angstrom": 10.623, "positions_angstrom": {"Al": [[7.78, 8.3, 3.74], [6.83, 8.46, 6.54], [3.71, 1.95, 5.29], [10.32, 1.2, 9.17], [6.75, 2.92, 6.46], [6.13, 5.28, 7.74], [2.1, 1.95, 7.52], [3.58, 4.68, 3.49], [10.53, 7.04, 9.79], [3.81, 5.78, 0.89], [1.69, 9.5, 8.83], [0.43, 4.33, 4.31], [7.59, 10.0, 9.47], [9.22, 8.97, 1.15], [8.51, 0.38, 5.3], [5.7, 2.04, 3.61], [0.26, 4.04, 9.22], [2.29, 9.25, 3.78], [2.41, 1.89, 2.73], [9.77, 2.98, 6.51], [0.28, 6.15, 6.93], [6.12, 5.9, 5.24]], "Ge": [[1.06, 6.46, 2.16], [3.05, 3.02, 10.22], [10.57, 2.89, 1.28], [4.01, 9.84, 7.25], [8.46, 2.56, 3.44], [5.11, 9.58, 4.23], [4.68, 8.79, 10.25], [1.67, 9.45, 1.2], [3.2, 4.98, 6.31], [9.59, 9.04, 7.56], [6.35, 10.53, 1.54], [7.33, 6.83, 10.37], [5.98, 2.41, 9.58], [6.5, 4.44, 1.67], [0.66, 0.58, 5.17]], "O": [[0.88, 2.97, 2.79], [2.59, 2.19, 1.01], [1.29, 0.57, 8.54], [8.97, 7.6, 10.5], [6.87, 3.61, 3.22], [5.33, 9.45, 6.07], [6.84, 6.95, 4.13], [6.95, 4.63, 6.16], [2.64, 9.28, 10.35], [6.39, 3.59, 0.18], [0.09, 9.61, 0.62], [2.65, 5.7, 2.23], [4.6, 0.58, 4.08], [9.27, 10.43, 9.0], [4.84, 9.95, 0.92], [8.87, 2.81, 1.79], [2.15, 4.59, 4.57], [7.32, 5.96, 1.28], [9.48, 3.38, 4.56], [3.45, 4.67, 10.31], [0.14, 4.31, 0.31], [4.35, 7.2, 0.14], [10.54, 4.59, 6.18], [6.4, 3.31, 8.14], [4.26, 2.04, 9.43], [7.72, 9.33, 5.23], [1.57, 8.18, 2.54], [5.98, 1.52, 1.91], [7.9, 10.12, 0.77], [9.75, 7.49, 6.69], [7.43, 1.25, 4.01], [7.77, 8.98, 7.92], [3.44, 0.81, 6.79], [9.86, 0.77, 4.15], [7.17, 5.81, 9.04], [5.48, 2.39, 5.42], [3.83, 8.49, 3.97], [4.89, 5.02, 2.11], [2.24, 10.55, 2.45], [1.79, 3.11, 8.92], [6.16, 6.9, 6.74], [2.13, 1.42, 4.46], [6.42, 9.4, 3.02], [4.46, 5.35, 4.89], [0.01, 1.57, 0.19], [9.88, 2.82, 8.39], [6.55, 8.42, 10.16], [10.59, 5.69, 3.22], [6.74, 0.88, 9.59], [2.01, 6.18, 6.73], [0.98, 6.9, 0.49], [0.29, 8.45, 8.76], [1.39, 9.62, 5.16], [0.61, 1.9, 6.4], [9.11, 8.38, 2.71], [9.82, 10.35, 6.42], [3.9, 2.85, 3.45], [4.41, 5.12, 7.57], [4.97, 9.61, 8.69], [8.24, 1.94, 6.36], [10.61, 5.69, 8.67], [3.01, 3.15, 6.49], [2.67, 8.85, 7.57]]}}, "density": {"method": "The volume that VASP's r²SCAN+rVV10 gave after the learned potential's quench.", "known_error": "It was 4% from the measured density (root mean square) in 45 oxide glasses and dense films.", "g_per_cm3": 3.73}, "thermal_conductivity": {"method": "Calculated by the harmonic theory of Allen and Feldman, in r²SCAN+rVV10 without spin, by our plane-wave PAW DFT code. That relaxed the cell's atoms again at its volume, to 0.003 eV/Å, and found its force constants by perturbation theory, at 500 eV and Γ. They were interpolated to 4×4×4 wavevectors, with the long-ranged forces of the Born charges. A mode's diffusivity sums its couplings to the others by the heat flux, and we gave that sum's delta function a Gaussian's standard deviation of 1.4 meV, which is four spacings of the lower half of the modes. The modes have Bose–Einstein statistics, and the structure is frozen at every temperature. Anharmonicity, the long free paths of sound waves, any electrons' heat and a film's interfaces are left out.", "known_error": "It usually reads low, and it failed its check on films. For about 55 bulk oxide glasses at room temperature, it gave a median 0.8 of the measured value, and 0.65 to 1.1 for eight in ten. About a quarter of those were measured as diffusivities, which we multiplied by our own heat capacities. For 19 oxide and nitride films the median was 0.8 too, but that range was 0.5 to 1.6, and it predicted the changes between one laboratory's films no better than assuming none. In–Zn and In–Ga–Zn oxides read 0.45 to 0.75, and no oxide of Hf or Zr could be checked. Other temperatures are nearly unchecked, and the cold values can be much lower still, as Si₃N₄'s was at 100 K.", "at_300_k_w_per_m_k": 0.976, "along_x_y_and_z_at_300_k_w_per_m_k": [0.948, 0.977, 1.0], "by_temperature_w_per_m_k": {"100 K": 0.462, "150 K": 0.66, "200 K": 0.801, "250 K": 0.902, "300 K": 0.976, "400 K": 1.07, "500 K": 1.13, "600 K": 1.16}}, "dielectric_response": {"method": "Perturbation theory in r²SCAN+rVV10 by our DFT code, on a shifted 2×2×2 mesh, with the ions' part from the harmonic modes at Γ. One soft mode can dominate that part in a cell.", "known_error": "These weren't themselves checked against measurements. In 356 oxide cells both constants were a median 2% above those of a method in VASP, whose static constant erred by about 25% against measured oxides. That one was 1.6 to 1.8 times too high for five of nine films with much La or Zr, and only 0.4 to 0.6 of the four highest measured constants, those of Nb₂O₅, SrTa₂O₆, LaLuO₃ and a bismuth borate.", "electronic_dielectric_constant": 2.93, "static_dielectric_constant": 9.19, "mean_born_charges_e": {"Al": 2.83, "Ge": 3.4, "O": -1.8}}, "run_times": ["r²SCAN+rVV10 relaxation, perturbation theory with a field and Allen–Feldman sums in our DFT code (100 atoms): 386 s on 16 vCPUs (AMD EPYC)."]}